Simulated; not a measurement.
{"step": "CNH2* → NH2* + C*", "face": "θ-CuAl₂(101)", "about": "Part of a network of reactions for the thermal atomic layer deposition of CuAl2 on itself. The slab was cut from the crystal at rev-vdW-DF2's lattice (a = 6.044, c = 4.870 Å), and is 6.3 Å thick, with its lowest 42% of atoms held and Al and Cu outermost. In rev-vdW-DF2 its surface energy is 20% above that of the lowest face that was tried, (001), at chemical potentials midway between those of the film's equilibria with its two neighbouring solids. In rev-vdW-DF2's tests of this slab with Cl, CO and an adatom, a finer k-mesh than the energies' moved an energy of adsorption by up to 0.03 eV (2.5%), a wider cell (where the site was the same) by 0.01 eV (1.1%), and more held layers by 0.11 eV (10.4%), where the percentages are of those energies' mean size. By rev-vdW-DF2's static energies this ending would take up more Al even at the film's Al-poor limit, so a lone fragment here binds to a face that would probably be partly covered. The film is taken to be this form of the crystal, though it may grow in another, or be amorphous.", "method": "Plane-wave PAW DFT in our DFT code. rev-vdW-DF2 made the structures and vibrations, from starts that learned potentials proposed, and r²SCAN+rVV10, optB88-vdW and RPBE are single points on those structures. optB88-vdW is close kin to rev-vdW-DF2, so their agreement shows little, and RPBE has no dispersion, so it binds large fragments too weakly. A star marks what is adsorbed. Each fragment is alone in its cell on a clean face, where a film that grows is crowded and rough. Energies are electronic, with no zero-point energy unless they say so. The slab is Al48Cu24, with its lowest 30 atoms held, in a cell of 1.41 nm² by 22.5 Å, with a dipole correction. Its k-mesh is 2×2 shifted for structures and 3×3 shifted for energies, which are extrapolated from a Gaussian smearing of 0.2 eV. Each energy had a search for lower electronic states. rev-vdW-DF2's also tested for a magnet, and the other methods have spin only where it found one. Wavenumbers are with the slab held still, so by the reduced mass the stretch of a bond to one of its atoms is too low, by up to about half where that atom is much the lighter. Reactants and products are each at their lowest found, and apart, from runs that aren't among those timed here. Atoms count as bonded within 1.22 times the sum of their covalent radii plus 0.1 Å, and hollows of different stacking aren't told apart.", "search": "The learned potential PET-MAD began 18 scans and 40 guesses with the bonds half made, and refined the lowest, which it also tried at 24 other places. Another learned potential climbed from 32 copies of the lowest tops. DFT tried 3 of the lowest paths, and a lower one may exist. Moves between sites and conformers are taken to be faster than the step. One calculator jumped between all these structures, which is the likely cause of any warning on its trajectory's energy.", "known_errors": ["Against 15 barriers of small molecules on Ru, Rh, Ir and NiAl, derived from measurements (three are those of functionals that match molecular beams, one of them RPBE), the mean absolute error was 0.41 eV (46% of the mean size) in rev-vdW-DF2, 0.50 (55%) in r²SCAN+rVV10, 0.35 (39%) in optB88-vdW and 0.16 (18%) in RPBE. On average rev-vdW-DF2 put the 7 from the gas 0.56 eV (77%) too low, the 5 splittings on the surface 0.29 eV (31%) too low and the 3 recombinations 0.28 eV (22%) too high. In rev-vdW-DF2, 29 differences between them of over 0.2 eV (0.87 on average) were 58% off, and 86% had the right sign. So rev-vdW-DF2 missed our pass mark (0.2 eV and 25%, with differences under 50% off and 85% right in sign). RPBE met it. Trends between faces are barely tested. No measured case had a halogen, a precursor or a large ligand, or was on Mo or a silicide.", "A random 162 steps were searched again on PET-MAD alone, about three times as hard and from another seed. In rev-vdW-DF2 its top was over 0.1 eV lower (about 14% of a typical barrier) in 24, and that much higher in 11. Only 10 of the lower ones were converged saddles that lead to the products, and those were at most 0.5 eV lower.", "As a test of the program alone, VASP made r²SCAN+rVV10 single points on the same structures for 1099 steps of smaller fragments without spin. Its barriers differed from our DFT code's by a mean 0.004 eV (0.6% of their mean size), and by at most 0.03."], "outcome": "The top is a saddle that was converged on DFT's forces, with a negative curvature along its mode. DFT relaxations from its two sides gave the structures before and after it. Those could stop at 0.05 eV/Å, so either may be a shelf and no true minimum.", "top_above_the_reactants_eV": {"rev-vdW-DF2": 0.78, "r²SCAN+rVV10": 0.79, "optB88-vdW": 0.69, "RPBE": 0.71, "range": "0.10 eV, 13% of their mean size (0.10 eV without RPBE)"}, "reaction_energy_eV": {"rev-vdW-DF2": -0.77, "r²SCAN+rVV10": -0.95, "optB88-vdW": -0.82, "RPBE": -0.95, "range": "0.18 eV, 21% of their mean size (0.18 eV without RPBE)", "signs": "agree"}, "rates": {"about": "By transition-state theory, at kT/h over the highest in free energy of the top and the two sides, with no tunnelling, diffusion or count of equivalent paths. Where two fragments meet, a constant is per site, and is to be multiplied by both coverages. The adsorbate's atoms vibrate harmonically on a rigid slab, with imaginary modes and those under 50 cm⁻¹ raised to that, which understates the entropy of what is loosely bound.", "°C": [200, 300, 400], "forward": {"rev-vdW-DF2_zero_point_change_to_the_top_eV": -0.1, "rev-vdW-DF2_prefactor_over_the_top_at_300_°C_per_s": "2.5e+13", "log10_rate_constant_per_s": {"rev-vdW-DF2": [6.1, 7.5, 8.5], "r²SCAN+rVV10": [6.0, 7.4, 8.4], "optB88-vdW": [7.0, 8.2, 9.1], "RPBE": [6.8, 8.0, 8.9], "range": [1.0, 0.8, 0.7], "range_without_RPBE": [1.0, 0.8, 0.7]}}, "backward": {"rev-vdW-DF2_zero_point_change_to_the_top_eV": -0.05, "rev-vdW-DF2_prefactor_over_the_top_at_300_°C_per_s": "1.1e+13", "log10_rate_constant_per_s": {"rev-vdW-DF2": [-3.0, -0.1, 1.9], "r²SCAN+rVV10": [-5.0, -1.8, 0.4], "optB88-vdW": [-2.6, 0.2, 2.1], "RPBE": [-4.3, -1.2, 1.0], "range": [2.4, 2.0, 1.7], "range_without_RPBE": [2.4, 2.0, 1.7]}}}, "in_rev-vdW-DF2": {"apart": {"CNH2*": "C to 3 Al; N to 1 Al", "C*": "C to 4 Al and 1 Cu", "NH2*": "N to 1 Al and 1 Cu"}, "along_the_path": {"before": {"eV_against_the_top_on_the_structures_mesh": -0.78, "parting_C1–N2_Å": 1.5, "bonded": "C to 4 Al; N to 1 Al"}, "top": {"eV_against_the_top_on_the_structures_mesh": 0.0, "parting_C1–N2_Å": 2.24, "bonded": "C to 4 Al; N to 1 Al"}, "after": {"eV_against_the_top_on_the_structures_mesh": -1.61, "parting_C1–N2_Å": 3.09, "bonded": "C to 4 Al; N to 1 Al and 1 Cu"}}, "at_the_top": {"bonds_to_the_slab_Å": {"C1–Al(s)": [1.97, 2.01, 2.09, 2.43], "N2–Al(s)": [1.86]}, "own_bonds_Å": {"N2–H3": 1.02, "N2–H4": 1.02}, "bader_charge_e": -2.59, "bader_charges_e": {"C1": -2.02, "N2": -1.3, "H3": 0.36, "H4": 0.37}, "work_function_eV": {"clean": 4.6, "with_it": 4.31}, "largest_move_of_a_slab_atom_Å": 0.7, "wavenumbers_cm-1": "309i 150 198 397 454 512 557 608 647 1484 3356 3465", "structure_Å": "C1 0.00 0.00 -0.10; N2 1.41 0.63 1.52; H3 1.90 -0.22 1.79; H4 0.79 0.93 2.28; Al(s) 1.23 -0.36 -1.75; Al(s) -1.06 1.65 -0.30; Al(s) -0.65 -1.89 0.04; Al(s) 1.75 1.68 0.03"}}, "notes_on_the_results": {"doubts": ["C* moves an atom of the slab by 0.9 Å, so it doesn't simply lie on the face as that was cut."]}, "run_times": ["a search for a fragment's poses with the learned potential PET-MAD (76 atoms): 203 s on 16 vCPUs (Intel Xeon).", "a search for a step's saddles with the learned potential PET-MAD (76 atoms): 925 s on 16 vCPUs (AMD EPYC).", "rev-vdW-DF2 search for a saddle and its ends in our DFT code, with the learned potential PET-MAD choosing the steps, 2 runs (76 atoms): 431 to 1,015 s each on 16 vCPUs (AMD EPYC, Intel Xeon).", "rev-vdW-DF2 relaxation of a slab in our DFT code (72 atoms): 53 s on 16 vCPUs (Intel Xeon).", "rev-vdW-DF2 single point on a slab in our DFT code, with a search for lower electronic states, 3 runs (72 to 76 atoms): 18 to 276 s each on 16 vCPUs (AMD EPYC, Intel Xeon).", "r²SCAN+rVV10 single point on a slab in our DFT code, with a search for lower electronic states, 2 runs (72 to 76 atoms): 152 to 168 s each on 16 vCPUs (AMD EPYC, Intel Xeon).", "optB88-vdW single point on a slab in our DFT code, with a search for lower electronic states, 2 runs (72 to 76 atoms): 28 to 33 s each on 16 vCPUs (AMD EPYC).", "RPBE single point on a slab in our DFT code, with a search for lower electronic states, 2 runs (72 to 76 atoms): 21 to 41 s each on 16 vCPUs (AMD EPYC).", "searches for saddles and their ends with a learned potential, and not DFT (76 atoms): 16 s on one shared H100.", "rev-vdW-DF2 force constants of an adsorbate by finite differences in our DFT code (76 atoms): 851 s on 16 vCPUs (Intel Xeon)."]}